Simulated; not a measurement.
{"formula": "YCu2Si2", "space_group": "I4/mmm", "property": "pair of antisites", "of": {"defect": "Cu and Si on each other's sites", "charge": 0}, "method": {"name": "r²SCAN supercell, relaxed in a fixed cell", "program": "dft", "known_error": "It wasn't checked against measurement; in our tests larger cells changed it by up to 0.52 eV, and may change it by more where the two atoms aren't neighbours or leave their sites."}, "notes": ["Two nearby atoms of unlike elements, from among Cu, Si and Y, were exchanged in a supercell of 60 atoms that repeats every 9.9 Å, and all atoms were relaxed in the fixed cell."], "structure": {"cell": {"a": 3.963, "c": 9.922}, "sites": [["Y", "2a", 0, 0, 0], ["Cu", "4d", 0, 0.5, 0.25], ["Si", "4e", 0, 0, 0.3816]], "relaxed_in": "r²SCAN", "starting_structure": "a calculated one from the Materials Project"}, "values": {"energy_to_exchange_two_nearby_atoms_eV": 1.55}, "ground_state": {"method": "r²SCAN", "program": "dft", "energy_above_hull_meV_per_atom": 0, "magnetic_order": "none"}, "notes_on_the_results": {"notes": ["The cheapest pair that stays exchanged is Cu–Si (2.37 Å), whose exchange takes 1.55 eV.", "The mean distance to the atoms that were nearest to each site goes from 2.37 to 2.41 Å with Si on Cu's site (3 Si and 1 Cu, which end at 2.27 to 2.48 Å) and from 2.37 to 2.38 Å with Cu on Si's site (2 Si and 3 Cu, which end at 2.25 to 2.46 Å).", "A learned potential (PET-OMat) gave DFT its first guesses, and found no other low minimum by pushing the atoms around this pair, leaving aside any in which it goes back. Also relaxed: Cu–Y (5.08 Å) from its first guess, 4.70 eV higher; Cu–Y (5.08 Å) from a pushed guess, 4.75 eV higher. Cu–Y (3.17 Å), Si–Y (3.04 Å) and Si–Y (3.79 Å) don't count, since on relaxing one of the two atoms goes back to its own site."]}, "run_times": {"this_property": ["The learned potential PET-OMat, relaxations of a supercell with an antisite pair, 2 runs (60 atoms): 31 s (3 defect positions) and 96 s (2 defect positions) on 16 vCPUs.", "r²SCAN relaxation in a fixed cell, 8 runs (60 atoms, 16 k-points): from 38 s (4 steps) to 2.1 min (18 steps) on 16 vCPUs (AMD EPYC), summing to 9.5 min.", "r²SCAN single point, 15 runs (60 atoms): from 27 s (16 k-points, spin-polarised) to 3.8 min (144 k-points) on 16 vCPUs (AMD EPYC), summing to 25 min.", "r²SCAN single point, 2 runs (5 atoms): 7 s (192 k-points) and 13 s (1,728 k-points) on 4 vCPUs (Intel Xeon).", "Together these used 9.7 vCPU-hours.", "Its runs, timed or not, include those on the perfect crystal."]}}